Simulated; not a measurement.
{"formula": "Y4O4S3", "space_group": "Amm2", "property": "second-order optical susceptibility", "method": {"name": "r²SCAN perturbation theory to third order, for the electrons at low frequency with the ions held", "program": "The DFT code, with our own scripts for the figures over directions", "known_error": "In our tests on 17 crystals with gaps over 1.5 eV in r²SCAN, a main entry was typically 15% from the one measured with infrared light and at worst 3 times it, in NaNO₂, and small entries were far rougher."}, "notes": ["The response has local fields but no excitons, and keeps r²SCAN's own gap, which is about 2.8 eV on its k-mesh, though a mesh can miss the band edges.", "d is half of χ⁽²⁾, in Voigt's notation with x, y and z along a, b and c. Symmetry, and Kleinman's at low frequency, gives the entries that aren't listed, and all change sign in the inverted crystal.", "A powder's d is Kurtz and Perry's root mean square over orientations, which ignores phase matching. The largest d is a size, without its sign.", "Miller's ratio is the powder's d over the cube of the mean linear susceptibility.", "A direction in square brackets is a lattice vector's.", "The remaining notes are on the crystal's structure and ground state.", "The gap in r²SCAN is typically 20 to 30% too narrow, by our tests."], "structure": {"cell": {"a": 8.155, "b": 3.775, "c": 12.082}, "sites": [["Y", "2a", 0, 0, 0], ["Y", "2b", 0.5, 0, 0.0175], ["Y", "4c", 0.2358, 0, 0.6865], ["O", "2a", 0, 0, 0.5925], ["O", "2b", 0.5, 0, 0.6198], ["O", "4c", 0.2449, 0, 0.0854], ["S", "2a", 0, 0, 0.3172], ["S", "4c", 0.3683, 0, 0.3521]], "relaxed_in": "r²SCAN", "starting_structure": "a calculated one, made by putting other elements into a structure from the Materials Project or the Crystallography Open Database and relaxing it with the learned potential PET-OMat"}, "values": {"powder_d_pm_per_V": 4.42, "largest_d_with_pump_and_harmonic_polarised_alike_pm_per_V": 7.72, "light_polarised_for_that_d": "along [201]", "d_pm_per_V": {"d31": -6.33, "d33": -1.95, "d32": -0.44}, "refractive_indices_for_light_polarised": {"along a": 2.655, "along b": 2.223, "along c": 2.105}, "miller_ratio_pm_per_V": 0.049}, "ground_state": {"method": "r²SCAN", "program": "dft", "energy_above_hull_meV_per_atom": 27, "magnetic_order": "none"}, "run_times": {"this_property": ["r²SCAN DFPT Raman tensors and χ⁽²⁾ with their ground state (11 atoms, 108 k-points, 605-point k-mesh for the density and further k-points of its own for the field's response): 13 min on 16 vCPUs (Intel Xeon)."]}}